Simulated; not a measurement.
{"formula": "SrGe2P2", "space_group": "R-3m", "property": "relaxed structure and formation energy", "method": {"name": "r²SCAN+rVV10", "program": "dft", "known_error": "On layered crystals in our tests, it missed measured formation enthalpies by 0.08 eV per atom and volumes by 1.9% on average. Its competing phases and elements may have used any of our builds. Put on one zero, their energies agreed within 0.13 meV per atom in nine of ten, but about one magnetic run in fifty ended in another state."}, "notes": ["A learned potential took the relaxation's first steps, and DFT finished it. No distortion of lower symmetry was looked for, except any that an order of spins or orbitals brings, so the crystal may be unstable against one.", "The hull is built from a list of measured and predicted phases of these elements, in the same method. Most of those were relaxed by a learned potential and then loosely by DFT, which in a few left the potential's cell as it was."], "caution": "Some of these results are doubtful; see the notes after them.", "structure": {"cell": {"a": 3.878, "c": 25.159}, "sites": [["Sr", "3a", 0, 0, 0], ["Ge", "6c", 0, 0, 0.2067], ["P", "6c", 0, 0, 0.4144]], "relaxed_in": "r²SCAN+rVV10", "before_relaxation": {"source": "a calculated one from the Alexandria database", "space_group": "R-3m", "cell": {"a": 3.917, "c": 25.493}, "sites": [["Sr", "3a", 0, 0, 0], ["Ge", "6c", 0, 0, 0.2075], ["P", "6c", 0, 0, 0.4135]]}}, "values": {"formation_energy_eV_per_atom": -0.477, "energy_above_hull_meV_per_atom": 123, "cohesive_energy_eV_per_atom": 3.91, "band_gap_eV": 0.0, "states_at_fermi_level_per_eV_per_atom": 0.03, "unenhanced_sommerfeld_coefficient_mJ_per_K2_per_mol_of_atoms": 0.07, "density_g_per_cm3": 4.48, "volume_Å3_per_atom": 21.84, "magnetic_order": "none", "dimensions_of_bonding": 2, "is_polar": false, "nearest_neighbours_Å": {"Ge–P": 2.52, "Sr–P": 3.03}, "neighbours": {"Sr": "6 P at 3.03 Å [SrP₆ octahedron, angles 80 to 100°]", "Ge": "3 P at 2.52 Å and 3 Ge at 3.01 Å", "P": "3 Ge at 2.52 Å and 3 Sr at 3.03 Å"}, "shortest_distances_of_other_pairs_Å": {"Sr–Sr": 3.88, "Sr–Ge": 3.89}, "lowest_mixture_of_other_formulas": [{"formula": "Sr3Ge2P4", "space_group": "P2_1/c", "share_of_atoms": 0.36, "formation_energy_eV_per_atom": -0.96, "structure_is_from": "the Materials Project"}, {"formula": "SrP3", "space_group": "C2/m", "share_of_atoms": 0.32, "formation_energy_eV_per_atom": -0.798, "structure_is_from": "the Materials Project"}, {"formula": "Ge", "share_of_atoms": 0.32}], "energy_above_that_mixture_meV_per_atom": 123}, "notes_on_the_results": {"notes": ["The states at the Fermi level are averaged over about 0.1 eV. Its bands overlap so little that this average may be what gives it most of them, so they and the Sommerfeld coefficient are only rough.", "Through its 6 P, Sr shares edges with 6 Sr and 6 Ge, and corners with 6 Ge. Through its 3 P, Ge shares edges with 3 Sr, and corners with 3 Sr and 6 Ge (Ge–P–Ge 101°).", "The strongest bonds, judged by their lengths, form layers, and the shortest contact between those is Ge–Ge at 3.01 Å.", "The formation energy is relative to fcc Sr (ferromagnetic in r²SCAN+rVV10, unlike the real metal; the moments lower that metal by about 8 meV per Sr atom), diamond Ge and black P (measured enthalpies usually start from red P or else from white P, which lies higher).", "Another structure of this formula, one built by analogy with a form of BaGe₂P₂, in space group P4_2mc, lies 103 meV per atom below the crystal. That structure has a formation energy of −0.580 eV per atom and 23.3 Å³ per atom, and is listed with 20 atoms in its primitive cell. On its own mesh of k-points, that structure's gap is 0.7 eV in r²SCAN+rVV10 (a full calculation, which looks between those k-points, may find it up to 1 eV narrower, or closed).", "No moments survive from a start with parallel spins.", "It has no gap, as the valence and conduction bands overlap, by at least 0.05 eV.", "Its bands, in r²SCAN+rVV10, touch or overlap only slightly, and that functional can close a real gap."]}, "run_times": {"relaxation_and_ground_state": ["The learned potential PET-MAD, first guess at the structure, which DFT may not use (5 atoms): 13 s on 4 vCPUs (AMD EPYC).", "r²SCAN+rVV10 single point, 3 runs (5 atoms): from 4 s (432 k-points, light settings) to 10 s (432 k-points, spin-polarised, light settings) on 4 vCPUs (AMD EPYC), summing to 21 s.", "r²SCAN+rVV10 relaxation (5 atoms, 432 k-points, 7 steps): 16 s on 4 vCPUs (AMD EPYC).", "r²SCAN+rVV10 relaxation (5 atoms, 968 k-points, 4 steps): 10 s on 16 vCPUs (AMD EPYC).", "r²SCAN+rVV10 single point with band energies, 2 runs (5 atoms, 400 k-points): 5 s (bands at 276 k-points) and 7 s (bands at 713 k-points) on 16 vCPUs (AMD EPYC).", "r²SCAN+rVV10 single point with band energies (5 atoms, 400 k-points, bands at 9 k-points): 6 s on 4 vCPUs (AMD EPYC).", "Together these used 9.6 vCPU-minutes."]}}